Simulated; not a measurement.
{"formula": "NaIO3", "space_group": "Pnma", "property": "orbital make-up of the electronic states", "method": {"name": "r²SCAN, with Löwdin's projections of the states", "program": "our DFT code", "known_error": "In our tests on 61 crystals, our DFT code and VASP agreed within 0.05 eV on a centre and 1 point on a share nine times in ten, but another choice of orbitals often changes a share by 10 to 60% of itself, and typically moves a centre by 0.1 eV, or by 0.3 for an early metal's d and 0.7 for a metal's p."}, "notes": ["Our DFT code projects the states on free atoms' orbitals, made orthogonal by Löwdin's method, and our own script averages over energy, so counts and shares are approximate.", "A shell's centre is the mean energy of the middle 80% of its filled states, over all its element's atoms, and its marks are the means around their 10% and 90% points. Its count includes its share of the bonds, so a formally empty shell has one too.", "What a shell has below the lowest energy that is counted, as in the 2s bands of N, O and F, is left out, so its count can be short.", "Energies are from the valence-band top, and states are counted down to −12 eV. A shell may have gaps between its marks, so its centre is a mean and needn't be a level. Weight in a distant band can pull a mark far out, and the centre too.", "The shares of the highest filled and the lowest empty state are means over any states that are degenerate with them. Those within 0.3 eV can differ, since a flatter band nearby can outweigh that state.", "The rest of the states lies in shells that aren't named, such as most elements' outer s, or in no orbital, as between the atoms. Most metals' empty p shells aren't projected on, so their neighbours' counts and shares take in part of that weight.", "These states are calculated without spin–orbit coupling, which would split I 5p.", "The remaining notes are on the crystal's structure and ground state.", "The gap in r²SCAN is typically 20 to 30% too narrow, by our tests."], "values": {"filled_shells": {"I 5p": {"electrons_per_atom": 2.3, "centre_eV": -4.66, "lower_mark_eV": -6.4, "upper_mark_eV": -2.4}, "O 2p": {"electrons_per_atom": 5.0, "centre_eV": -1.91, "lower_mark_eV": -4.9, "upper_mark_eV": -0.4}}, "shares_within_0.3_eV_of_the_valence_band_top_percent": {"O 2p": 88, "I 5p": 5, "the rest": 8}, "shares_within_0.3_eV_of_the_conduction_band_bottom_percent": {"I 5p": 52, "O 2p": 30, "the rest": 18}, "shares_of_the_highest_filled_state_percent": {"O 2p": 76, "I 5p": 10, "the rest": 14}, "shares_of_the_lowest_empty_state_percent": {"I 5p": 55, "O 2p": 28, "the rest": 17}}, "structure": {"cell": {"a": 6.4, "b": 8.066, "c": 5.726}, "sites": [["Na", "4a", 0, 0, 0], ["I", "4c", 0.0108, 0.25, 0.4887], ["O", "4c", 0.0938, 0.25, 0.7904], ["O", "8d", 0.1654, 0.0823, 0.3643]], "relaxed_in": "r²SCAN", "starting_structure": "a measured one from the Crystallography Open Database"}, "ground_state": {"method": "r²SCAN", "program": "our DFT code", "energy_above_hull_meV_per_atom": 0, "magnetic_order": "none"}, "run_times": {"this_property": ["Our DFT code, r²SCAN single point with density of states (20 atoms, 60 k-points, 630-point k-mesh for the density of states): 25 s on 16 vCPUs (AMD EPYC)."]}}